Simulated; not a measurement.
{"formula": "BaPb2Ti2O7", "space_group": "R32", "property": "relaxed structure and formation energy", "method": {"name": "r²SCAN", "program": "dft", "known_error": "On oxides and halides in our tests, it missed measured formation enthalpies by 0.07 eV per atom and volumes by 1% on average. Its competing phases and elements may have used any of our builds. Put on one zero, their energies agreed within 0.13 meV per atom in nine of ten, but about one magnetic run in fifty ended in another state."}, "notes": ["A learned potential took the relaxation's first steps, and DFT finished it. No distortion of lower symmetry was looked for, except any that an order of spins or orbitals brings, so the crystal may be unstable against one.", "The values with spin–orbit coupling rest on a further run, with no atom moved. All the others leave it out. In our tests on four compounds of Pb, formation energies lay 0.12 eV per atom below measured enthalpies on average without the coupling, and 0.03 below with it.", "The hull is built from a list of measured and predicted phases of these elements, in the same method. Most of those were relaxed by a learned potential and then loosely by DFT, which in a few left the potential's cell as it was.", "In our tests the cohesive energies of 22 transition metals missed by 0.4 eV per atom on average, and a compound carries its elements' errors in proportion.", "Without spin–orbit coupling, which lowers free atoms of Tl, Pb, Bi and Po, the cohesive energy is too high.", "A label such as O1 counts that element's sites, in the structure's order.", "The formation energy is relative to bcc Ba, fcc Pb, ω-Ti (lower in r²SCAN than its usual form) and O₂ molecules.", "Our list of phases has no other structure of this formula, so none was compared.", "In a wide-gap oxide of Ti, V, Nb, Ta, Mo or W, the gap in r²SCAN is typically 0 to 15% below the measured edge of absorption, by our tests.", "With spin–orbit coupling a gap in r²SCAN is usually too narrow, so it needn't be nearer the real one than the gap without."], "values": {"formation_energy_eV_per_atom": -2.615, "energy_above_hull_meV_per_atom": 74, "cohesive_energy_eV_per_atom": 5.69, "band_gap_eV": 3.7, "gap_is_direct": false, "least_direct_gap_eV": 4.12, "density_g_per_cm3": 5.48, "volume_Å3_per_atom": 19.16, "magnetic_order": "none", "formation_energy_with_spin_orbit_eV_per_atom": -2.575, "band_gap_with_spin_orbit_eV": 3.53, "least_direct_gap_with_spin_orbit_eV": 3.81, "dimensions_of_bonding": 3, "is_polar": false, "nearest_neighbours_Å": {"Ti–O": 1.81, "Pb–O": 2.23, "Ba–O": 2.75}, "neighbours": {"Ba": "6 O at 2.75 Å [BaO₆ trigonal prism]", "Pb": "3 O at 2.23 Å [PbO₃ trigonal pyramid]", "Ti": "4 O (3 at 1.81 and 1 at 1.85 Å) [TiO₄ tetrahedron]", "O1": "2 Ti at 1.85 Å (180° apart)", "O2": "1 Ti at 1.81 Å, 1 Pb at 2.23 Å (Ti–O–Pb 113°) and 1 Ba at 2.75 Å"}, "shortest_distances_of_other_pairs_Å": {"Pb–Ti": 3.38, "Ti–Ti": 3.7, "Ba–Ti": 3.97}, "lowest_mixture_of_other_formulas": [{"formula": "BaTiO3", "space_group": "R3m", "share_of_atoms": 0.417, "formation_energy_eV_per_atom": -3.408, "structure_is_from": "the Materials Project"}, {"formula": "PbTiO3", "space_group": "P4mm", "share_of_atoms": 0.417, "formation_energy_eV_per_atom": -2.544, "structure_is_from": "the Materials Project"}, {"formula": "PbO", "space_group": "P4/nmm", "share_of_atoms": 0.167, "formation_energy_eV_per_atom": -1.248, "structure_is_from": "the Materials Project"}], "energy_above_that_mixture_meV_per_atom": 74}, "structure": {"cell": {"a": 5.724, "c": 24.316}, "sites": [["Ba", "3a", 0, 0, 0], ["Pb", "6c", 0, 0, 0.2138], ["Ti", "6c", 0, 0, 0.4239], ["O", "3b", 0, 0, 0.5], ["O", "18f", 0.0132, 0.3895, 0.0682]], "relaxed_in": "r²SCAN", "before_relaxation": {"source": "a calculated one from the Alexandria database", "space_group": "R32", "cell": {"a": 5.805, "c": 24.728}, "sites": [["Ba", "3a", 0, 0, 0], ["Pb", "6c", 0, 0, 0.2153], ["Ti", "6c", 0, 0, 0.4244], ["O", "3b", 0, 0, 0.5], ["O", "18f", 0.0174, 0.3882, 0.0685]]}}, "notes_on_the_results": {"notes": ["Through its 6 O, Ba shares corners with 6 Pb and 6 Ti. Through its 3 O, Pb shares corners with 3 Ba and 3 Ti. Through its 4 O, Ti shares corners with 3 Ba, 3 Pb and 1 Ti (Ti–O–Ti 180°).", "No moments survive from a start with parallel spins.", "The band gap is indirect, from Γ to a point near k = (0.31, 0.37, 0.51). The least direct gap lies at Γ. Here k is in the reciprocal axes of the conventional cell."]}, "run_times": {"relaxation_and_ground_state": ["The learned potential PET-MAD, first guess at the structure, which DFT may not use (12 atoms): 14 s on 4 vCPUs (Intel Xeon).", "r²SCAN single point, 3 runs (12 atoms): from 10 s (36 k-points) to 15 s (196 k-points) on 4 vCPUs (Intel Xeon), summing to 40 s.", "r²SCAN relaxation (12 atoms, 49 k-points, 5 steps): 13 s on 4 vCPUs (Intel Xeon).", "r²SCAN single point with band energies, 3 runs (12 atoms, 49 k-points): from 13 s (bands at 30 k-points) to 23 s (bands at 49 k-points) on 4 vCPUs (Intel Xeon), summing to 55 s.", "r²SCAN+SOC single point with band energies, 2 runs (12 atoms, 36 k-points): 11 s (bands at 10 k-points) and 11 s (with a search for the band edges over many further k-points) on 16 vCPUs (Intel Xeon).", "Together these used 14 vCPU-minutes."]}}